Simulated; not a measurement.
{"material": "In(101) on TaN-ended Ta₂N(10−11) (ε-Fe₂N structure)", "family": "metal films on conducting carbides and nitrides", "design": {"metal": "In(101)", "substrate": "Ta2N(10-11):TaN"}, "interface": "In(101) on TaN-ended Ta₂N(10−11) (ε-Fe₂N structure)", "metal_structure": "body-centred tetragonal", "model": "A clean film on a clean face, at 0 K. It is strained to a common cell with at least six of its atoms to a layer, and never to a smaller one or a multiple of that, even where the two lattices match, so it usually meets the face at many different sites. The work of adhesion is the work to part them, or twice the metal's surface energy if that is less. The contact angle follows from it by the Young–Dupré equation.", "method": "r²SCAN+rVV10 with PAW at 450 eV, in the DFT code. The learned potential PET-MAD searched for the face's reconstruction and the film's placing, and DFT relaxed the lowest that it found, with the ceramic's lower half held and the film's outer layers rigid. There is no dipole correction. Each material's crystal and surface energy, and an insulator's band edges, were calculated once beforehand, and aren't among this design's timed runs.", "check_against_measurements": {"summary": "The work of adhesion was compared with published wetting, mostly read at second hand (Samsonov 1980, Xiao 1996, Nicholas 1998, Frage 2002, and others). Nearly all is of liquid drops, whose works were divided by 0.78, the median ratio of the liquids' measured tensions to the calculated surface energies. Only six pairs on these crystals were scored, too few for a verdict. Changes between Ag, Cu, Co and Ni on TiN were 0.89 J/m² off, against 1.68 for predicting none. The one change of substrate was 2.7 J/m² off, against a single doubtful angle for Co on ZrN, so the least change is supported only for a change of metal. On TiN and TiC, Ag, Cu, Co and Sn came out 0.5 to 1.2 J/m² too high. Pairs that reacted in the laboratory or were disputed were left out, though some are allowed here, such as Co on TiC. The angle was not scored, and the height is unchecked. Those six are all on the rock salt structure. Two that were found later, Cu on Mo₂C and Ag on Ti₂SnC, were missed by 0.1 and 0.2 J/m². The second was calculated to wet fully, so its value is just twice silver's surface energy. The other structures are unchecked, as are films of Sb, Bi and compounds.", "properties": {"work of adhesion": {"bar": "missed, with an error in a change of 1.30 J/m² where at most 0.45 was allowed, on 4 independent changes where 8 were needed", "least_change_taken_as_resolved": "1.5 J/m²"}}}, "warnings": ["This face's ending names its highest atoms, or an ionic crystal's highest cation, which needn't make up its whole outer plane."], "caution": "Some of these results are doubtful; see the notes after them.", "work_of_adhesion_J_per_m2": 1.03, "work_to_part_J_per_m2": 1.74, "work_to_part_before_sides_relax_J_per_m2": 2.24, "work_to_part_by_PET_MAD_J_per_m2": 1.45, "given_back_as_sides_relax_J_per_m2": {"film": 0.23, "ceramic": 0.27}, "contact_angle_degrees": 0, "metal_surface_energy_J_per_m2": 0.52, "ceramic_surface_energy_mean_of_both_faces_J_per_m2": 3.28, "first_layer_above_highest_ceramic_atom_angstrom": 2.08, "first_layer_to_nearest_ceramic_atom": {"In–Ta": {"least_angstrom": 2.88, "mean_angstrom": 3.01, "film_atoms": 15, "film_atoms_near_the_least": 15, "near_means_within_angstrom": 0.35}, "In–N": {"least_angstrom": 2.42, "mean_angstrom": 3.2, "film_atoms": 15, "film_atoms_near_the_least": 2, "near_means_within_angstrom": 0.35}}, "in_the_top_angstrom_of_a_cell_of_the_bare_face": "2 N and 2 Ta", "area_angstrom2": 141.8, "film_principal_strains": [0.0316, -0.0351], "angle_as_laid_between_film_shortest_in_plane_bond_and_face_shortest_repeat_degrees": 80.4, "k_mesh": [3, 2, 1], "crystals": ["Ta₂N is indexed in P-31m, with a = 5.279 Å, c = 4.921 Å, as DFT relaxed it. It started from the Materials Project's entry mp-1079438, which PET-MAD relaxed first."], "structure_relaxed_by_PET_MAD": {"cell_angstrom": [[-9.147, -4.913, 0.0], [10.572, -9.826, 0.0], [0.0, 0.0, 30.672]], "elements": ["Ta", "Ta", "Ta", "Ta", "Ta", "Ta", "Ta", "Ta", "Ta", "Ta", "Ta", "Ta", "N", "N", "N", "N", "Ta", "Ta", "Ta", "Ta", "N", "N", "N", "N", "Ta", "Ta", "Ta", "Ta", "N", "N", "N", "N", "Ta", "Ta", "Ta", "Ta", "Ta", "Ta", "Ta", "Ta", "Ta", "Ta", "Ta", "Ta", "Ta", "Ta", "Ta", "Ta", "N", "N", "N", "N", "Ta", "Ta", "Ta", "Ta", "N", "N", "N", "N", "Ta", "Ta", "Ta", "Ta", "N", "N", "N", "N", "Ta", "Ta", "Ta", "Ta", "Ta", "Ta", "Ta", "Ta", "Ta", "Ta", "Ta", "Ta", "Ta", "Ta", "Ta", "Ta", "N", "N", "N", "N", "Ta", "Ta", "Ta", "Ta", "N", "N", "N", "N", "Ta", "Ta", "Ta", "Ta", "N", "N", "N", "N", "Ta", "Ta", "Ta", "Ta", "In", "In", "In", "In", "In", "In", "In", "In", "In", "In", "In", "In", "In", "In", "In", "In", "In", "In", "In", "In", "In", "In", "In", "In", "In", "In", "In", "In", "In", "In", "In", "In", "In", "In", "In", "In", "In", "In", "In", "In", "In", "In", "In", "In", "In", "In", "In", "In", "In", "In", "In", "In", "In", "In", "In", "In", "In", "In", "In", "In"], "positions_angstrom": [[3.146, -8.196, 5.5], [-4.07, -8.196, 5.5], [-2.14, -3.283, 5.5], [1.216, -13.109, 5.5], [0.526, -7.703, 5.998], [2.456, -2.789, 5.998], [-4.76, -2.789, 5.998], [7.742, -7.703, 5.998], [-1.783, -5.879, 6.497], [0.148, -0.966, 6.497], [3.503, -10.792, 6.497], [5.434, -5.879, 6.497], [0.276, -5.761, 6.634], [-6.941, -5.761, 6.634], [5.561, -10.674, 6.634], [-1.655, -10.674, 6.634], [2.37, -5.699, 6.986], [-4.847, -5.699, 6.986], [7.656, -10.612, 6.986], [0.439, -10.612, 6.986], [3.866, -7.167, 7.172], [-3.35, -7.167, 7.172], [-1.419, -2.254, 7.172], [1.936, -12.08, 7.172], [-1.898, -8.73, 7.468], [0.033, -3.817, 7.468], [3.388, -13.643, 7.468], [5.318, -8.73, 7.468], [0.245, -8.614, 7.834], [2.176, -3.701, 7.834], [-5.041, -3.701, 7.834], [7.462, -8.614, 7.834], [2.393, -8.503, 8.128], [-4.824, -8.503, 8.128], [-2.893, -3.59, 8.128], [0.462, -13.416, 8.128], [0.053, -6.654, 8.697], [-7.164, -6.654, 8.697], [5.338, -11.567, 8.697], [-1.878, -11.567, 8.697], [4.318, -6.433, 9.16], [-2.898, -6.433, 9.16], [-0.967, -1.52, 9.16], [2.388, -11.346, 9.16], [0.046, -9.472, 9.782], [1.977, -4.559, 9.782], [-5.24, -4.559, 9.782], [7.263, -9.472, 9.782], [2.184, -9.366, 10.05], [4.115, -4.453, 10.05], [-3.102, -4.453, 10.05], [9.401, -9.366, 10.05], [-2.887, -9.256, 10.328], [-0.961, -4.348, 10.332], [2.398, -14.17, 10.328], [4.332, -9.256, 10.327], [0.534, -5.85, 10.642], [-6.686, -5.852, 10.638], [5.818, -10.765, 10.646], [-1.399, -10.765, 10.645], [1.98, -7.405, 10.953], [-5.237, -7.403, 10.948], [-3.314, -2.498, 10.963], [0.044, -12.321, 10.965], [4.12, -7.317, 11.177], [-3.097, -7.312, 11.186], [-1.172, -2.422, 11.184], [2.19, -12.233, 11.177], [-0.96, -7.162, 11.423], [0.964, -2.247, 11.429], [4.322, -12.064, 11.438], [6.252, -7.154, 11.436], [3.946, -5.359, 11.998], [-3.272, -5.351, 12.02], [9.224, -10.286, 11.969], [2.017, -10.275, 11.989], [0.95, -5.07, 12.617], [-6.252, -5.053, 12.597], [6.231, -9.972, 12.616], [-0.987, -9.98, 12.616], [3.944, -8.196, 13.2], [-3.276, -8.187, 13.198], [-1.344, -3.293, 13.201], [2.014, -13.107, 13.194], [-1.102, -8.031, 13.394], [0.806, -3.12, 13.419], [4.164, -12.928, 13.424], [6.119, -8.018, 13.434], [1.024, -8.023, 13.647], [2.945, -3.11, 13.638], [-4.274, -3.128, 13.733], [8.236, -8.048, 13.678], [2.485, -9.551, 13.924], [4.428, -4.624, 13.934], [-2.767, -4.646, 13.994], [9.708, -9.573, 13.892], [-1.254, -6.123, 14.226], [0.678, -1.186, 14.182], [4.026, -10.991, 14.217], [5.94, -6.084, 14.215], [0.854, -6.101, 14.472], [-6.381, -6.091, 14.455], [6.113, -10.988, 14.473], [-1.108, -11.02, 14.476], [2.885, -5.886, 14.754], [-4.378, -5.878, 14.744], [8.164, -10.846, 14.683], [0.964, -10.836, 14.712], [-3.554, -21.168, 17.633], [-1.766, -17.618, 16.896], [-1.249, -22.568, 16.248], [0.372, -19.898, 17.051], [1.052, -16.662, 16.809], [1.687, -23.358, 16.595], [3.408, -21.199, 17.51], [3.565, -18.288, 16.545], [-4.581, -18.519, 16.425], [4.366, -25.609, 17.046], [5.766, -22.994, 16.146], [6.481, -20.127, 17.042], [8.717, -23.984, 16.933], [0.34, -25.998, 16.949], [2.832, -28.2, 16.219], [-5.01, -19.829, 19.84], [6.368, -26.699, 19.328], [-1.586, -21.78, 19.815], [-1.547, -18.614, 19.735], [9.203, -25.102, 19.796], [0.93, -23.445, 19.609], [1.42, -20.03, 19.851], [1.414, -16.775, 19.784], [2.905, -28.348, 19.219], [3.486, -25.148, 19.846], [4.223, -21.887, 20.115], [-4.873, -23.248, 19.671], [6.523, -23.546, 19.141], [-2.166, -25.005, 19.895], [0.394, -26.753, 19.866], [-5.4, -21.59, 22.473], [5.497, -28.141, 22.473], [-2.676, -23.228, 22.473], [-2.351, -19.953, 22.473], [8.546, -26.504, 22.473], [0.049, -24.866, 22.473], [0.374, -21.59, 22.473], [0.698, -18.315, 22.473], [2.448, -29.779, 22.473], [2.773, -26.504, 22.473], [3.098, -23.228, 22.473], [3.423, -19.953, 22.473], [5.822, -24.866, 22.473], [6.147, -21.59, 22.473], [8.871, -23.228, 22.473], [-3.366, -21.431, 25.172], [-3.041, -18.156, 25.172], [-0.642, -23.069, 25.172], [-0.317, -19.794, 25.172], [0.008, -16.518, 25.172], [2.082, -24.707, 25.172], [2.407, -21.431, 25.172], [2.732, -18.156, 25.172], [-6.09, -19.794, 25.172], [4.806, -26.344, 25.172], [5.132, -23.069, 25.172], [-3.691, -24.707, 25.172], [7.856, -24.707, 25.172], [-0.967, -26.344, 25.172], [1.757, -27.982, 25.172]]}, "structure_relaxed_by_DFT": {"cell_angstrom": [[-9.147, -4.913, 0.0], [10.572, -9.826, 0.0], [0.0, 0.0, 30.672]], "elements": ["Ta", "Ta", "Ta", "Ta", "Ta", "Ta", "Ta", "Ta", "Ta", "Ta", "Ta", "Ta", "N", "N", "N", "N", "Ta", "Ta", "Ta", "Ta", "N", "N", "N", "N", "Ta", "Ta", "Ta", "Ta", "N", "N", "N", "N", "Ta", "Ta", "Ta", "Ta", "Ta", "Ta", "Ta", "Ta", "Ta", "Ta", "Ta", "Ta", "Ta", "Ta", "Ta", "Ta", "N", "N", "N", "N", "Ta", "Ta", "Ta", "Ta", "N", "N", "N", "N", "Ta", "Ta", "Ta", "Ta", "N", "N", "N", "N", "Ta", "Ta", "Ta", "Ta", "Ta", "Ta", "Ta", "Ta", "Ta", "Ta", "Ta", "Ta", "Ta", "Ta", "Ta", "Ta", "N", "N", "N", "N", "Ta", "Ta", "Ta", "Ta", "N", "N", "N", "N", "Ta", "Ta", "Ta", "Ta", "N", "N", "N", "N", "Ta", "Ta", "Ta", "Ta", "In", "In", "In", "In", "In", "In", "In", "In", "In", "In", "In", "In", "In", "In", "In", "In", "In", "In", "In", "In", "In", "In", "In", "In", "In", "In", "In", "In", "In", "In", "In", "In", "In", "In", "In", "In", "In", "In", "In", "In", "In", "In", "In", "In", "In", "In", "In", "In", "In", "In", "In", "In", "In", "In", "In", "In", "In", "In", "In", "In"], "positions_angstrom": [[3.146, -8.196, 5.5], [-4.07, -8.196, 5.5], [-2.14, -3.283, 5.5], [1.216, -13.109, 5.5], [0.526, -7.703, 5.998], [2.456, -2.789, 5.998], [-4.76, -2.789, 5.998], [7.742, -7.703, 5.998], [-1.783, -5.879, 6.497], [0.148, -0.966, 6.497], [3.503, -10.792, 6.497], [5.434, -5.879, 6.497], [0.276, -5.761, 6.634], [-6.941, -5.761, 6.634], [5.561, -10.674, 6.634], [-1.655, -10.674, 6.634], [2.37, -5.699, 6.986], [-4.847, -5.699, 6.986], [7.656, -10.612, 6.986], [0.439, -10.612, 6.986], [3.866, -7.167, 7.172], [-3.35, -7.167, 7.172], [-1.419, -2.254, 7.172], [1.936, -12.08, 7.172], [-1.898, -8.73, 7.468], [0.033, -3.817, 7.468], [3.388, -13.643, 7.468], [5.318, -8.73, 7.468], [0.245, -8.614, 7.834], [2.176, -3.701, 7.834], [-5.041, -3.701, 7.834], [7.462, -8.614, 7.834], [2.393, -8.503, 8.128], [-4.824, -8.503, 8.128], [-2.893, -3.59, 8.128], [0.462, -13.416, 8.128], [0.053, -6.654, 8.697], [-7.164, -6.654, 8.697], [5.338, -11.567, 8.697], [-1.878, -11.567, 8.697], [4.318, -6.433, 9.16], [-2.898, -6.433, 9.16], [-0.967, -1.52, 9.16], [2.388, -11.346, 9.16], [0.046, -9.472, 9.782], [1.977, -4.559, 9.782], [-5.24, -4.559, 9.782], [7.263, -9.472, 9.782], [2.184, -9.366, 10.05], [4.115, -4.453, 10.05], [-3.102, -4.453, 10.05], [9.401, -9.366, 10.05], [-2.887, -9.257, 10.305], [-0.959, -4.348, 10.31], [2.4, -14.168, 10.304], [4.332, -9.257, 10.306], [0.522, -5.864, 10.623], [-6.697, -5.864, 10.617], [5.808, -10.777, 10.622], [-1.41, -10.777, 10.624], [1.979, -7.407, 10.942], [-5.238, -7.404, 10.935], [-3.313, -2.499, 10.958], [0.045, -12.321, 10.949], [4.111, -7.321, 11.164], [-3.106, -7.317, 11.168], [-1.179, -2.424, 11.174], [2.18, -12.238, 11.166], [-0.966, -7.176, 11.414], [0.962, -2.266, 11.412], [4.321, -12.08, 11.427], [6.247, -7.171, 11.419], [3.933, -5.363, 11.979], [-3.289, -5.359, 11.998], [9.221, -10.285, 11.962], [2.008, -10.279, 11.976], [0.929, -5.088, 12.6], [-6.284, -5.07, 12.575], [6.202, -9.996, 12.6], [-1.008, -9.999, 12.602], [3.934, -8.197, 13.177], [-3.283, -8.18, 13.166], [-1.344, -3.289, 13.185], [2.016, -13.099, 13.174], [-1.128, -8.04, 13.364], [0.791, -3.13, 13.386], [4.15, -12.938, 13.387], [6.099, -8.032, 13.382], [1.003, -8.035, 13.614], [2.93, -3.118, 13.601], [-4.283, -3.12, 13.677], [8.223, -8.056, 13.619], [2.48, -9.554, 13.908], [4.435, -4.623, 13.908], [-2.773, -4.645, 13.964], [9.703, -9.575, 13.875], [-1.258, -6.113, 14.198], [0.677, -1.18, 14.147], [4.024, -10.991, 14.207], [5.938, -6.09, 14.174], [0.853, -6.132, 14.447], [-6.389, -6.117, 14.433], [6.105, -11.018, 14.464], [-1.112, -11.066, 14.454], [2.893, -5.908, 14.684], [-4.384, -5.893, 14.66], [8.16, -10.845, 14.637], [0.972, -10.842, 14.66], [-3.582, -21.18, 17.564], [-1.661, -17.613, 16.896], [-1.226, -22.503, 16.242], [0.632, -19.784, 16.956], [1.127, -16.584, 16.769], [1.64, -23.383, 16.576], [3.421, -21.27, 17.426], [3.619, -18.31, 16.536], [-4.477, -18.444, 16.453], [4.429, -25.542, 17.037], [5.819, -22.991, 16.119], [6.501, -20.1, 16.975], [8.747, -24.003, 16.906], [0.339, -26.027, 16.863], [2.987, -28.158, 16.186], [-5.029, -19.77, 19.702], [6.46, -26.658, 19.39], [-1.599, -21.759, 19.711], [-1.414, -18.602, 19.701], [9.317, -25.078, 19.749], [0.931, -23.428, 19.536], [1.459, -20.098, 19.81], [1.485, -16.789, 19.691], [2.868, -28.298, 19.207], [3.524, -25.1, 19.79], [4.254, -21.893, 20.017], [-4.908, -23.229, 19.626], [6.623, -23.516, 19.13], [-2.176, -24.944, 19.811], [0.365, -26.686, 19.798], [-5.435, -21.625, 22.344], [5.462, -28.176, 22.344], [-2.71, -23.262, 22.344], [-2.386, -19.987, 22.344], [8.511, -26.538, 22.344], [0.014, -24.9, 22.344], [0.339, -21.625, 22.344], [0.664, -18.349, 22.344], [2.413, -29.813, 22.344], [2.738, -26.538, 22.344], [3.063, -23.262, 22.344], [3.388, -19.987, 22.344], [5.787, -24.9, 22.344], [6.112, -21.625, 22.344], [8.836, -23.262, 22.344], [-3.401, -21.466, 25.043], [-3.076, -18.19, 25.043], [-0.677, -23.103, 25.043], [-0.352, -19.828, 25.043], [-0.027, -16.552, 25.043], [2.047, -24.741, 25.043], [2.372, -21.466, 25.043], [2.697, -18.19, 25.043], [-6.125, -19.828, 25.043], [4.772, -26.379, 25.043], [5.097, -23.103, 25.043], [-3.726, -24.741, 25.043], [7.821, -24.741, 25.043], [-1.002, -26.379, 25.043], [1.722, -28.016, 25.043]]}, "work_of_adhesion_is_capped": "The calculated work to part is larger than the metal's own work of cohesion, so the work of adhesion is the latter. The work to part is the interface's, and a margin of under about 0.1 J/m² doesn't settle which would break first.", "notes_on_the_results": {"warnings": ["The first layer's atoms have moved sideways against one another by 0.9 Å in rms, so that layer has turned or rearranged under the rest of the film, and the results are for that structure. In PET-MAD this placing takes 1.45 J/m² to part, against a median of 1.43 for all 16.", "Relaxed from where they part, the two sides would give 1.84 J/m². The work to part is less, since a side lies lower when it's relaxed as it was first made."]}, "run_times": ["search of a film's placings with PET-MAD (168 atoms): 220 s on 16 vCPUs (AMD EPYC).", "r²SCAN+rVV10 relaxation of a slab, 5 runs (60 to 168 atoms): 96 to 575 s each on 16 vCPUs (AMD EPYC, Intel Xeon)."]}